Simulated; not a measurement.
{"formula": "La4ZnGaN", "space_group": "Cmcm", "property": "plasma frequency and Fermi velocity", "method": {"name": "r²SCAN", "program": "The DFT code and BoltzTraP2 26.3.1", "known_error": "In our tests on 28 metals, its plasma frequencies missed the measured ones by 13% in the median and were mostly too high, most of all in the magnets Fe and FeSn, at 1.7 and 2.6 times the measured."}, "notes": ["BoltzTraP2 interpolated the bands from 682 irreducible k-points. The sums over the Fermi surface are at 300 K, without spin–orbit coupling. The plasma frequency is Drude's, unscreened. All electrons are taken to have one mean free path λ, which isn't calculated. Correlations that make electrons heavier are left out."], "caution": "Some of these results are doubtful; see the notes after them.", "values": {"plasma_frequency_eV": 1.38, "rms_fermi_velocity_1e5_m_per_s": 2.98, "resistivity_times_mean_free_path_1e-16_ohm_m2": 83.0, "lowest_plasma_frequency_eV": 1.21, "highest_plasma_frequency_eV": 1.65, "resistivity_times_mean_free_path_along_best_axis_1e-16_ohm_m2": 67.5, "resistivity_times_mean_free_path_along_worst_axis_1e-16_ohm_m2": 95.2}, "structure": {"cell": {"a": 7.287, "b": 14.659, "c": 7.29}, "sites": [["La", "4c", 0, 0.073, 0.25], ["La", "4c", 0, 0.4257, 0.25], ["La", "8d", 0.25, 0.25, 0], ["Zn", "4c", 0, 0.8718, 0.25], ["Ga", "4c", 0, 0.63, 0.25], ["N", "4c", 0, 0.2503, 0.25]], "relaxed_in": "r²SCAN", "starting_structure": "a calculated one from the Alexandria database"}, "ground_state": {"method": "r²SCAN", "program": "dft", "energy_above_hull_meV_per_atom": 53, "magnetic_order": "none"}, "notes_on_the_results": {"notes": ["The plasma frequency is 1.65 eV along b, 1.25 along c and 1.21 along a, with a root mean square of 1.38. On their own k-mesh, these sums have 0.23 states per eV and atom at the Fermi level.", "The resistivity times λ is 67.5 × 10⁻¹⁶ Ω m² along b, 92.4 along c and 95.2 along a, with a harmonic mean of 83.0.", "In this method it has few carriers, whose number rests on a slight overlap of the bands, so these figures are only rough."]}, "run_times": {"this_property": ["r²SCAN single point with band energies, 7 runs (14 atoms, 144 k-points): from 20 s (bands at 42 k-points) to 75 s (bands at 682 k-points) on 16 vCPUs, summing to 4.6 min.", "BoltzTraP2, band interpolation and Boltzmann transport, 4 runs (14 atoms): from 2 s (8 bands, 42 irreducible k-points) to 4 s (9 bands, 682 irreducible k-points) on 4 vCPUs (Intel Xeon), summing to 12 s.", "Together these used 75 vCPU-minutes."]}}